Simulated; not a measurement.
{"formula": "PbTeS3", "space_group": "Pnma", "property": "electric field gradients and quadrupole couplings", "method": {"name": "r²SCAN+rVV10", "program": "dft", "known_error": "In our tests on 74 crystals, 83 quadrupole couplings of various elements lay typically 10% from the measured ones, and within 25% four times in five, though small ones can be far off."}, "notes": ["The gradients are for atoms at rest. Vzz is the tensor's principal value of largest size. A coupling is the size of eQVzz/h, for the isotope's tabulated quadrupole moment Q (Stone, IAEA, INDC(NDS)-0833, 2021). A site's number counts its element's sites in the structure's order.", "Spin–orbit coupling is left out, which can move the gradients at and beside Pb and Te. In our tests it moved some heavy elements' by next to nothing, and Bi's in Bi₂Se₃ by over half.", "We haven't compared a gradient at Pb with measurement, so the known error doesn't cover it.", "The remaining notes are on the crystal's structure and ground state.", "Without spin–orbit coupling, a narrow gap in r²SCAN+rVV10 of a compound of Sb, Te, Hg or Tl can be too wide as well as too narrow.", "With spin–orbit coupling a gap in r²SCAN+rVV10 is usually too narrow, so it needn't be nearer the real one than the gap without."], "values": {"sites": {"Pb": {"Vzz_1e21_V_per_m2": 7.29, "asymmetry": 0.76}, "Te": {"Vzz_1e21_V_per_m2": -11.0, "asymmetry": 0.43}, "S1": {"Vzz_1e21_V_per_m2": -6.8, "asymmetry": 0.59, "Vzz_axis": "at 84° to its shortest bond (to Te)", "isotope": "33S", "quadrupole_coupling_size_MHz": 11.4, "highest_NQR_line_MHz": 6.03}, "S2": {"Vzz_1e21_V_per_m2": 13.8, "asymmetry": 0.28, "Vzz_axis": "towards a neighbouring Te", "isotope": "33S", "quadrupole_coupling_size_MHz": 23.2, "highest_NQR_line_MHz": 11.7}, "S3": {"Vzz_1e21_V_per_m2": -7.96, "asymmetry": 0.2, "Vzz_axis": "towards a neighbouring Pb", "isotope": "33S", "quadrupole_coupling_size_MHz": 13.4, "highest_NQR_line_MHz": 6.72}}}, "structure": {"cell": {"a": 8.871, "b": 3.918, "c": 14.145}, "sites": [["Pb", "4c", 0.029, 0.25, 0.1642], ["Te", "4c", 0.3315, 0.25, 0.9363], ["S", "4c", -0.0107, 0.25, 0.3757], ["S", "4c", 0.1935, 0.25, 0.7862], ["S", "4c", 0.3453, 0.25, 0.5052]], "relaxed_in": "r²SCAN+rVV10", "starting_structure": "a calculated one from the Alexandria database"}, "ground_state": {"method": "r²SCAN+rVV10", "program": "dft", "energy_above_hull_meV_per_atom": 17, "magnetic_order": "none"}, "notes_on_the_results": {"notes": ["By Löwdin's projections, S1's p orbital along the axis of Vzz holds 1.65 electrons, and the two across it 1.47 each on average; S2's p orbital along the axis of Vzz holds 1.27 electrons, and the two across it 1.64 each on average; S3's p orbital along the axis of Vzz holds 1.67 electrons, and the two across it 1.48 each on average. These counts move charge from anions to cations, so they compare only between sites with like neighbours, and to about 0.03 electron. In our tests such counts followed large changes of a gradient, but not always those of about 10%.", "The remaining notes are on the crystal's structure and ground state.", "The crystal lies 17 meV per atom above another structure of this formula, one from our own calculations in space group P2_12_12_1."]}, "run_times": {"this_property": ["r²SCAN+rVV10 single point with electric field gradients (20 atoms, 84 k-points): 15 s on 16 vCPUs (Intel Xeon).", "r²SCAN+rVV10 single point (20 atoms, 84 k-points): 9 s on 16 vCPUs (AMD EPYC).", "Together these used 6.4 vCPU-minutes."]}}